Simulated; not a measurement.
{"formula": "ZrCuGa5", "space_group": "P4/mmm", "property": "optical response and colour of a metal", "method": {"name": "r²SCAN", "program": "dft", "known_error": "In our tests on 21 metals, its reflectance near 633 nm missed the measured one by 4 percentage points in the median, but by 19 to 28 in copper, TiN and AuAl₂, and in an earlier test by 38 in VN."}, "notes": ["The spectrum is that of independent particles, without local fields or spin–orbit coupling. The free electrons' damping isn't calculated, but taken as 0.1 eV. The transitions between bands are smeared by 0.1 eV, and their lifetimes, which would smooth peaks and dips, are left out.", "A reflectance is a flat surface's at normal incidence, and the colour is that of its mirror reflection in daylight. They and ε are means over polarisations. The film is free-standing and has that mean ε, and the sunlight is AM1.5G. The sphere is far smaller than the wavelength, and a value for a range is a mean over photon energy.", "The lowest plasmon is taken as the first energy at which ε₁ rises through zero with an ε₂ under 2, or under 5 if that zero is sharp. The strongest peak of energy loss can lie far higher. Over 8 eV ε₁ often grazes zero, so the plasmon can be many eV wide, and another zero could have counted. Its energy hasn't been tested against measurement."], "values": {"unscreened_plasma_energy_of_free_electrons_eV": 6.13, "least_unscreened_plasma_energy_over_polarisations_eV": 5.39, "polarisation_of_plasmon_and_onset": "across c", "lowest_plasmon_eV": 14.71, "interband_onset_eV": null, "reflectance_percent": {"450 nm": 61, "550 nm": 63, "633 nm": 65, "650 nm": 66}, "permittivity_at_633_nm": {"ε1": -8.7, "ε2": 28}, "interband_ε2": {"0.5 eV": 78, "0.75 eV": 59, "1 eV": 48, "1.25 eV": 35, "1.5 eV": 33, "2 eV": 27, "3 eV": 19, "5 eV": 9.1}, "plasmonic_quality_−ε1/ε2_at_633_nm": 0.32, "colour_CIELAB": {"L*": 84, "a*": 1, "b*": 2, "C*": 3}, "sunlight_absorbed_by_an_opaque_piece_percent": 31, "daylight_through_a_10_nm_film_percent": 17, "width_of_hyperbolic_range_eV": 0.0, "absorption_of_a_small_sphere_in_water_um2_per_um3": {"400 to 700 nm": 12, "700 to 1350 nm": 3.4}, "mean_interband_ε2_from_800_to_2500_nm": 49}, "structure": {"cell": {"a": 4.221, "c": 6.566}, "sites": [["Zr", "1a", 0, 0, 0], ["Cu", "1b", 0, 0, 0.5], ["Ga", "1c", 0.5, 0.5, 0], ["Ga", "4i", 0, 0.5, 0.2986]], "relaxed_in": "r²SCAN", "starting_structure": "a calculated one from the Alexandria database"}, "ground_state": {"method": "r²SCAN", "program": "dft", "energy_above_hull_meV_per_atom": 81, "magnetic_order": "none"}, "notes_on_the_results": {"notes": ["The free electrons' plasma energy is 6.13 eV (6.5 across c and 5.4 along c). The plasmon is given for light polarised across c, where the crystal conducts best. With the transitions between bands, the lowest plasmon lies at 14.71 eV, where that polarisation's ε₁ rises through zero and ε₂, with the free electrons' part, is 0.29.", "For light polarised across c, the ε₂ of the transitions between bands is already over 1 at 0.3 eV, the lowest energy that is looked at, so no onset is given. A clear window, in which it stays under 1 just above the plasmon, is looked for only where the plasmon lies under 5 eV.", "The absorption of a small sphere of it in water has no strong, clear peak between 0.5 and 5 eV, but rises to 54 μm² per μm³ by 5 eV. The sphere's plasmon needs ε₁ near −3.5 and a small ε₂."]}, "run_times": {"this_property": ["r²SCAN single point with independent-particle optics (7 atoms, 500 k-points, 90 bands, k·p interpolation between the k-points): 53 s on 4 vCPUs (AMD EPYC)."]}}